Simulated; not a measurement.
{"formula": "Sc2MgHfN", "space_group": "P4/mmm", "property": "Bader charges", "method": {"name": "r²SCAN, with Bader's analysis of the density", "program": "our DFT code", "known_error": "In our tests on over 100 crystals, our DFT code's and VASP's mean charges of an element differed by 0.01 e in the median, and by about 0.3 e at most, in perchlorates, where our DFT code's match a calculation with all the electrons."}, "notes": ["A Bader charge is not an oxidation state: in a salt it's usually smaller, and in an alloy it also counts how the atoms share the space.", "Our own script averages the atoms' charges, and gives any maximum of the density on a bond between two like atoms of a non-metal or metalloid to those atoms.", "Electrons between the atoms, as in an electride, count as an atom's unless the density has a maximum there.", "The values leave out spin–orbit coupling."], "values": {"mean_charges_e": {"Sc": 1.17, "Mg": 0.96, "Hf": -1.16, "N": -2.14}, "mean_basin_volumes_Å3": {"Sc": 14.3, "Mg": 10.6, "Hf": 36.2, "N": 14.5}}, "structure": {"cell": {"a": 4.494, "c": 4.455}, "sites": [["Sc", "2e", 0, 0.5, 0.5], ["Mg", "1a", 0, 0, 0], ["Hf", "1c", 0.5, 0.5, 0], ["N", "1d", 0.5, 0.5, 0.5]], "relaxed_in": "r²SCAN", "starting_structure": "a calculated one from the Alexandria database"}, "ground_state": {"method": "r²SCAN", "program": "our DFT code", "energy_above_hull_meV_per_atom": 55, "magnetic_order": "none"}, "run_times": {"this_property": ["Our DFT code, r²SCAN single point with Bader charges (5 atoms, 972 k-points): 20 s on 4 vCPUs (AMD EPYC)."]}}